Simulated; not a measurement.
{"formula": "Sr3Bi2Te2S4", "space_group": "R-3m", "property": "band gap", "method": {"name": "HSE06, without phonons or spin–orbit coupling, but for the values that name the coupling", "program": "dft", "known_error": "In our tests on 56 compounds of Tl, Pb or Bi, HSE06 without spin–orbit coupling missed the measured gap by 0.5 eV on average, and was usually too wide."}, "notes": ["The change that spin–orbit coupling makes to the gap is from HSE06 made self-consistent with it.", "The gap with the coupling is the one to compare with measurement.", "In our tests on 16 gaps under 4 eV, HSE06 with the coupling was 0.2 eV narrower than measured on average, and it can be 1 eV narrower in an ionic crystal.", "The remaining notes are on the crystal's structure and ground state.", "The ground state's two gaps alone don't show whether spin–orbit coupling has inverted the bands."], "structure": {"cell": {"a": 4.261, "c": 61.865}, "sites": [["Sr", "3a", 0, 0, 0], ["Sr", "6c", 0, 0, 0.2773], ["Bi", "6c", 0, 0, 0.4458], ["Te", "6c", 0, 0, 0.1923], ["S", "6c", 0, 0, 0.0835], ["S", "6c", 0, 0, 0.3614]], "relaxed_in": "r²SCAN+rVV10", "starting_structure": "a calculated one, made by putting other elements into a structure from the Materials Project or the Crystallography Open Database and relaxing it with the learned potential PET-OMat"}, "values": {"band_gap_eV": 1.56, "gap_type": "direct", "valence_top_at": "Γ", "conduction_bottom_at": "Γ", "least_direct_gap_eV": 1.56, "band_gap_with_spin_orbit_eV": 0.56, "least_direct_gap_with_spin_orbit_eV": 0.56}, "ground_state": {"method": "r²SCAN+rVV10", "program": "dft", "energy_above_hull_meV_per_atom": 12, "band_gap_eV": 1.32, "band_gap_with_spin_orbit_eV": 0.44, "magnetic_order": "none"}, "run_times": {"this_property": ["HSE06 single point with band energies, 2 runs (11 atoms, bands at 1 k-point): 17 s (25 k-points) and 27 s (49 k-points) on 16 vCPUs (AMD EPYC).", "HSE06+SOC single point (11 atoms, 49 k-points): 3.6 min on 16 vCPUs (Intel Xeon).", "Together these used 70 vCPU-minutes."]}}